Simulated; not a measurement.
{"formula": "Au2SnS3", "space_group": "Cmc2_1", "property": "spin–orbit splittings at the band edges", "method": {"name": "r²SCAN with spin–orbit coupling", "program": "dft", "known_error": "In our tests on 11 semiconductors with no atom heavier than tellurium, r²SCAN's split-off energies were typically 5% under the measured ones (in Carrier and Wei, arXiv:cond-mat/0403409), while its gaps are usually too narrow, and its spin splittings have had only one test against measurement (Sakano et al., arXiv:1205.3005)."}, "notes": ["The bands, and so the gap, were made self-consistent with spin–orbit coupling, with no atom moved.", "Coordinates of k are in the reciprocal axes of the conventional cell.", "The remaining notes are on the crystal's structure and ground state.", "The gap in r²SCAN+rVV10 is typically 20 to 30% too narrow, by our tests."], "caution": "The crystal's structure or ground state is in some doubt; see the notes after the results.", "values": {"r²SCAN_gap_without_the_coupling_eV": 1.41, "r²SCAN_gap_with_the_coupling_eV": 1.34, "valence_top_at": "Γ", "conduction_bottom_at": "near k = (0, 0.17, 0)", "valence_spin_splitting_meV": 0, "valence_spin_splitting_coefficient_α_eV_Å": "under 0.05", "conduction_spin_splitting_meV": 5}, "structure": {"cell": {"a": 11.494, "b": 8.135, "c": 6.391}, "sites": [["Au", "8b", 0.1495, 0.0057, 0], ["Sn", "4a", 0, 0.3532, 0.3381], ["S", "4a", 0, 0.3658, 0.7202], ["S", "8b", 0.1757, 0.2013, 0.2564]], "relaxed_in": "r²SCAN+rVV10", "starting_structure": "a calculated one from the Alexandria database"}, "ground_state": {"method": "r²SCAN+rVV10", "program": "dft", "energy_above_hull_meV_per_atom": 94, "magnetic_order": "none"}, "notes_on_the_results": {"notes": ["Without the coupling, neither edge is a threefold level that lies clear of the other bands, so no split-off energy is given.", "Spins at the valence edge: the band's two branches lie within 1 meV of each other. Near Γ they have no splitting that is linear in k, or one with a coefficient under 0.05 eV Å. The fit gives about 0.035, which is too small to be resolved here.", "Spins at the conduction edge: the band's two branches lie 5.3 meV apart. The edge lies 0.129 Å⁻¹ from Γ, where time reversal makes them meet, and 104 meV lower than the band there. That is more than the splitting, so the edge has been moved by something else, and no linear coefficient describes it. Close to Γ the band's branches part by 2αk, with α of 0.18 eV Å along [0 1 0] and next to nothing across it, which doesn't count as the edge's.", "The remaining notes are on the crystal's structure and ground state.", "The crystal's relaxation moved far from the starting structure.", "Learned potentials relaxed some other structures of this formula and put them higher, and DFT didn't calculate them, so one may still be lower."]}, "run_times": {"this_property": ["r²SCAN single point, 2 runs (12 atoms): 11 s (36 k-points) and 27 s (144 k-points) on 4 vCPUs (AMD EPYC).", "r²SCAN single point with band energies, 5 runs (12 atoms, 36 k-points): from 13 s (bands at 7 k-points) to 29 s (bands at 56 k-points) on 4 vCPUs (AMD EPYC), summing to 88 s.", "r²SCAN+SOC single point with band energies (12 atoms, 36 k-points, with a search for the band edges over many further k-points): 54 s on 16 vCPUs (AMD EPYC).", "Together these used 23 vCPU-minutes."]}}